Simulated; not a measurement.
{"formula": "TlCoIrCl6", "space_group": "C2", "property": "refractive index and optical absorption", "method": {"name": "r²SCAN+U+rVV10 by independent particles, moved to HSE06's gap, without excitons, local fields, phonons or spin–orbit coupling", "program": "dft", "known_error": "We have no test on magnets, and in our tests on 54 other crystals with direct gaps over 1.2 eV, it missed the refractive index measured below the gap by 3% on average."}, "notes": ["In a magnet one shift for all transitions is crude, and those within an ion's own shell, which colour many such crystals, are missing. If p, d or f levels of Tl and Ir form a band edge, spin–orbit coupling mixes them, which can brighten a weak or forbidden transition, though not one that parity forbids.", "Spin–orbit coupling, which is left out, narrows the band gap by an estimated 0.24 eV, and may move the onsets by as much.", "The onsets share the error of HSE06's gap. In our tests on 44 magnetic insulators of 3d metals, HSE06 missed the measured gap, mostly an edge of absorption, by 0.7 eV on average, and was usually too wide.", "The remaining notes are on the crystal's structure and ground state.", "The crystal's structure is within 0.1 Å of space group P312.", "In our tests on five chlorides and bromides, the gap in r²SCAN with a U was up to 1.5 eV too narrow.", "With spin–orbit coupling a gap in r²SCAN+U+rVV10 is usually too narrow, so it needn't be nearer the real one than the gap without.", "r²SCAN+U+rVV10 can choose the wrong magnetic order, or give one to a crystal that really has none.", "With a U, an order of the d orbitals can distort a crystal far more than it really does."], "caution": "The crystal's structure or ground state is in some doubt; see the notes after the results.", "structure": {"cell": {"a": 6.168, "b": 10.753, "c": 7.103, "beta": 90.06}, "sites": [["Tl", "2a", 0, 0, 0], ["Co", "2b", 0, 0.6669, 0.5], ["Ir", "2b", 0, 0.3337, 0.5], ["Cl", "4c", 0.1347, 0.4944, 0.6912], ["Cl", "4c", 0.1708, 0.1837, 0.6904], ["Cl", "4c", 0.1879, 0.8227, 0.689]], "relaxed_in": "r²SCAN+U+rVV10 (U = 2.3 eV on Co)", "starting_structure": "a calculated one from the Alexandria database"}, "values": {"refractive_index_at_long_wavelengths": 1.97, "electronic_permittivity": 3.88, "refractive_index_at_589_nm": 2.03, "refractive_index_at_589_nm_by_polarisation": {"along a": 2.03, "along b": 2.03, "along c": 2.04}, "birefringence_at_long_wavelengths": 0.011, "birefringence_at_589_nm": 0.013, "abbe_number": 20, "onset_of_direct_absorption_at_1_per_μm_eV": 3.34, "onset_above_band_gap_eV": 0.07, "onset_of_direct_absorption_at_10_per_μm_eV": 3.79, "direct_absorption_at_589_nm_per_μm": 0, "efficiency_of_an_ideal_solar_cell_0.5_μm_thick_by_direct_absorption_percent": 1.9}, "ground_state": {"method": "r²SCAN+U+rVV10", "program": "dft", "energy_above_hull_meV_per_atom": 38, "magnetic_order": "antiferromagnetic", "kind_of_order_is_decided_in_this_method": false}, "notes_on_the_results": {"notes": ["Every transition is moved up by 1.16 eV, which makes the least direct gap 3.31 eV, as in HSE06. The band gap in HSE06 is 3.27 eV, and without phonons nothing is absorbed between the two.", "The transition across r²SCAN+U+rVV10's least direct gap is weak: its Kane energy 2|p|²/m is 0.03 eV, as a mean over polarisations. The first transition at that point whose mean Kane energy is 1 eV or more lies 2.42 eV higher.", "The polarisations' onsets lie close together: their spread, from where one reaches 1 per μm to where all do, is 0.03 eV.", "Up to 10 eV, the mean ε₂, smoothed by 0.1 eV, has peaks of 1.3 at 3.8 eV, 4.6 at 6.2 eV and 5.4 at 7.0 eV.", "The remaining notes are on the crystal's structure and ground state.", "The crystal's relaxation began in space group P312 with 9 atoms in the primitive cell, and didn't keep that symmetry.", "The magnetic order is undecided, since the lowest states are too close to rank with confidence."]}, "run_times": {"this_property": ["HSE06 single point with band energies (18 atoms, 18 k-points, bands at 6 k-points, spin-polarised): 2.5 min on 16 vCPUs (Intel Xeon).", "r²SCAN+U+rVV10 single point with independent-particle optics (18 atoms, 90 k-points, 194 bands, k·p interpolation between the k-points, spin-polarised): 2.3 min on 16 vCPUs (AMD EPYC).", "r²SCAN+U+rVV10 single point with independent-particle optics (18 atoms, 90 k-points, 1 k-point for the optics, 52 empty bands, spin-polarised): 4.6 min on 16 vCPUs (Intel Xeon).", "Together these used 2.5 vCPU-hours."]}}